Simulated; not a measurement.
{"formula": "Y5Ir2O12", "space_group": "C2/m", "property": "a calculation that gave no result", "of": {"calculation": "the phonons' Boltzmann equation", "settings": {"functional": "r2SCAN", "temperature": 300, "grain": 100}}, "method": {"name": "the phonons' Boltzmann equation, for the crystal as relaxed in r²SCAN", "program": "dft"}, "notes": ["Those differ slightly, which adds to the error of any difference between the runs, and can by itself fail a check.", "The remaining notes are on the crystal's structure and ground state.", "The magnetic orders were compared without spin–orbit coupling, which is strong on Ir, and can change which is lowest.", "r²SCAN can choose the wrong magnetic order, or give one to a crystal that really has none."], "caution": "The crystal's structure or ground state is in some doubt; see the notes after the results.", "structure": {"cell": {"a": 12.3, "b": 5.955, "c": 7.185, "beta": 107.09}, "sites": [["Y", "2a", 0, 0, 0], ["Y", "4i", 0.3008, 0, 0.1388], ["Y", "4i", 0.3073, 0, 0.6694], ["Ir", "4h", 0, 0.2477, 0.5], ["O", "4i", 0.0001, 0, 0.32], ["O", "4i", 0.4999, 0, 0.6863], ["O", "8j", 0.152, 0.2492, 0.0735], ["O", "8j", 0.1656, 0.2655, 0.5844]], "relaxed_in": "r²SCAN", "starting_structure": "a calculated one from the Alexandria database"}, "ground_state": {"method": "r²SCAN", "program": "dft", "energy_above_hull_meV_per_atom": 9, "magnetic_order": "antiferromagnetic"}, "notes_on_the_results": {"notes": ["The conductivity isn't settled, since in 9 of the 19 pairs of displaced supercells the electrons settled with other magnetic moments than the crystal's at rest.", "The remaining notes are on the crystal's structure and ground state.", "The ground state's band edges weren't searched for again with spin–orbit coupling, so its gap with that may be too wide.", "Without a U, the gap in r²SCAN of a compound with moments on an open d shell can be several times too narrow."]}, "run_times": {"this_calculation": ["Drawing of randomly displaced supercells: 3 s on 4 vCPUs (Intel Xeon).", "r²SCAN single point, 36 runs (spin-polarised): from 2.8 min (114 atoms, 12 k-points) to 15 min (152 atoms, 16 k-points) on 16 vCPUs, summing to 4.9 h.", "r²SCAN single point, 2 runs (190 atoms, 24 k-points, spin-polarised): 11 min each on 32 vCPUs (AMD EPYC).", "r²SCAN single point, 2 runs (190 atoms, 12 k-points, spin-polarised): 39 min to 3.0 h each on 32 vCPUs (AMD EPYC).", "r²SCAN single point, 2 runs (spin-polarised): 33 min (114 atoms, 24 k-points) and 52 min (152 atoms, 12 k-points) on 16 vCPUs (AMD EPYC).", "r²SCAN single point, with its SCF unconverged (190 atoms, 12 k-points, spin-polarised): 83 min on 32 vCPUs (AMD EPYC).", "r²SCAN single point, out of memory (190 atoms, 12 k-points, spin-polarised): 2 s on 32 vCPUs (AMD EPYC).", "Together these used 275 vCPU-hours."]}}